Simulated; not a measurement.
{"formula": "AlCr5S8", "space_group": "F-43m", "property": "band gap and magnetic moments under pressure", "method": {"name": "r²SCAN, from cells of slightly less and more volume with the shape and atoms relaxed, at 0 K", "program": "dft", "known_error": "In our tests of r²SCAN on nine mostly stiff crystals without moments, the gap's dE/d ln V was on average 1.0 eV from the measured one and its dE/dP 7 meV per GPa, though a soft crystal's error per GPa can be many times that, and those tests say nothing of a magnet's slopes."}, "notes": ["The remaining notes are on the crystal's structure and ground state.", "r²SCAN can choose the wrong magnetic order, or give one to a crystal that really has none."], "caution": "The crystal's structure or ground state is in some doubt; see the notes after the results.", "values": {"gap_slope_with_pressure_meV_per_GPa": -32.2, "gap_slope_with_log_volume_eV": 3.08, "least_direct_gap_slope_with_log_volume_eV": -1.07, "log_moment_slope_with_log_volume": 0.31, "hydrostatic_bulk_modulus_GPa": 95.5}, "structure": {"cell": {"a": 10.056}, "sites": [["Al", "4a", 0, 0, 0], ["Cr", "4c", 0.25, 0.25, 0.25], ["Cr", "16e", 0.6222, 0.6222, 0.6222], ["S", "16e", 0.3853, 0.3853, 0.3853], ["S", "16e", 0.8683, 0.8683, 0.8683]], "relaxed_in": "r²SCAN", "starting_structure": "a calculated one from the Open Quantum Materials Database"}, "ground_state": {"method": "r²SCAN", "program": "dft", "energy_above_hull_meV_per_atom": 0, "band_gap_eV": 0.57, "magnetic_order": "ferromagnetic"}, "notes_on_the_results": {"notes": ["With 2% less and more volume (steps of 0.02 in ln V), and the shape and atoms relaxed, in the same magnetic order, the pressure changes by +1.99 and −1.83 GPa, which is a bulk modulus of 95.5 GPa.", "The r²SCAN gap changes by −63 meV when squeezed and by +60 meV when stretched, so dE/d ln V is 3.08 eV and dE/dP is −32.2 meV per GPa.", "The least direct gap changes by +22 meV when squeezed and by −21 meV when stretched, so its dE/d ln V is −1.07 eV and its dE/dP is 11.2 meV per GPa.", "The integral of the spin density's size, which is 1.33 μB per atom, changes by −0.61% when squeezed and by +0.63% when stretched, so d ln m/d ln V is 0.31. The net moment doesn't change.", "The remaining notes are on the crystal's structure and ground state.", "Without a U, the gap in r²SCAN of a compound with moments on an open d shell can be several times too narrow."]}, "run_times": {"this_property": ["r²SCAN relaxation in a fixed cell, 3 runs (14 atoms, 6×6×6 k-mesh, spin-polarised): from 13 s (1 step) to 23 s (4 steps) on 16 vCPUs (AMD EPYC), summing to 56 s.", "r²SCAN single point with band energies, 3 runs (14 atoms, 6×6×6 k-mesh, bands at 10 k-points, spin-polarised): 31 to 38 s each on 4 vCPUs (AMD EPYC), summing to 1.8 min.", "Together these used 22 vCPU-minutes."]}}